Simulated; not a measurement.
{"formula": "MgAg6Ga2", "space_group": "C2/m", "property": "electric field gradients and quadrupole couplings", "method": {"name": "r²SCAN", "program": "dft", "known_error": "In our tests on 74 crystals, 83 quadrupole couplings of various elements lay typically 10% from the measured ones, and within 25% four times in five, though small ones can be far off."}, "notes": ["The gradients are for atoms at rest. Vzz is the tensor's principal value of largest size. A coupling is the size of eQVzz/h, for the isotope's tabulated quadrupole moment Q (Stone, IAEA, INDC(NDS)-0833, 2021). A site's number counts its element's sites in the structure's order."], "caution": "Some of these results are doubtful; see the notes after them.", "values": {"sites": {"Mg": {"Vzz_1e21_V_per_m2": -0.25, "asymmetry": 0.52, "isotope": "25Mg", "quadrupole_coupling_size_MHz": 1.18, "highest_NQR_line_MHz": 0.339}, "Ag1": {"Vzz_1e21_V_per_m2": 1.84, "asymmetry": 0.09}, "Ag2": {"Vzz_1e21_V_per_m2": 0.96, "asymmetry": 0.66}, "Ag3": {"Vzz_1e21_V_per_m2": 2.97, "asymmetry": 0.62}, "Ga": {"Vzz_1e21_V_per_m2": 1.08, "asymmetry": 0.7, "Vzz_axis": "at 40° to its shortest bond (to Ag)", "isotope": "69Ga", "quadrupole_coupling_size_MHz": 4.45, "highest_NQR_line_MHz": 2.4}}}, "structure": {"cell": {"a": 8.891, "b": 4.171, "c": 8.6, "beta": 105.53}, "sites": [["Mg", "2a", 0, 0, 0], ["Ag", "4i", 0.0016, 0, 0.6708], ["Ag", "4i", 0.3316, 0, 0.4441], ["Ag", "4i", 0.3347, 0, 0.1077], ["Ga", "4i", 0.3282, 0, 0.7688]], "relaxed_in": "r²SCAN", "starting_structure": "a calculated one from the Alexandria database"}, "ground_state": {"method": "r²SCAN", "program": "dft", "energy_above_hull_meV_per_atom": 23, "magnetic_order": "none"}, "notes_on_the_results": {"notes": ["By Löwdin's projections, Ga's p orbital along the axis of Vzz holds 0.97 electrons, and the two across it 0.99 each on average. These counts move charge from anions to cations, so they compare only between sites with like neighbours, and to about 0.03 electron. In our tests an imbalance of under 0.2 electron followed the gradient poorly.", "At Mg, Ag1, Ag2 and Ag3, a coarser mesh of k-points may change the gradient by up to a quarter, or by 0.04 × 10²¹ V/m² where it is small."]}, "run_times": {"this_property": ["r²SCAN single point with electric field gradients, 2 runs (9 atoms): 12 s (1,296 k-points) and 28 s (2,560 k-points) on 16 vCPUs (AMD EPYC).", "r²SCAN single point (9 atoms, 576 k-points): 10 s on 16 vCPUs (AMD EPYC).", "Together these used 13 vCPU-minutes."]}}